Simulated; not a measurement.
{"formula": "CaPuIrO6", "space_group": "P-31c", "property": "magnetic ground state among collinear orders", "method": {"name": "r²SCAN", "program": "dft", "known_error": "On compounds of Ce, Yb and the actinides in our tests, it told rightly whether a magnet has a net moment or is an antiferromagnet in 29 of 41, and gave moments to 30 of 43 that have no magnetic order."}, "notes": ["The moments are spins alone, and a site's is that within a sphere whose radius is about 0.4 of its atom's shortest bond. That holds only a third to three quarters of a 4d or 5d ion's spin.", "The values with spin–orbit coupling rest on a further run, with no atom moved and the spins started along c. All the others leave it out. A small change in an actinide's spin doesn't show that the coupling matters little.", "A partly filled 5f shell has several states in r²SCAN, and a calculation can end in one that is up to 0.1 eV per atom above the lowest, with another gap and another ranking of the magnetic orders.", "The moments on plutonium are the spins alone, without the orbital moment, which opposes the spin and is usually as large or larger. The real moments on plutonium, and their order, may be quite different, or they may vanish.", "r²SCAN puts the filled 5f levels of plutonium too high and the empty ones too low, so the real gap may be much wider than r²SCAN's, as it was by 1.5 to 2 eV in our tests of three dioxides.", "With spin–orbit coupling a gap in r²SCAN is usually too narrow, so it needn't be nearer the real one than the gap without.", "The magnetic orders were compared without spin–orbit coupling, which is strong on Ir, and can change which is lowest."], "caution": "Some of these results are doubtful; see the notes after them.", "values": {"magnetic_order": "antiferromagnetic", "kind_of_order_is_decided_in_this_method": true, "net_moment_μB_per_formula_unit": 0.0, "site_moments_μB": {"Pu": [2.63, -2.63], "Ir": [0.68, -0.68], "O": [0.17, -0.17]}, "with_spin_orbit": {"sizes_of_spin_moments_μB": {"Pu": 2.33, "Ir": 0.54, "O": 0.15}}, "without_it_on_the_same_k_points": {"sizes_of_spin_moments_μB": {"Pu": 2.63, "Ir": 0.68, "O": 0.17}}, "list_of_orders": [{"order": "the ground state's order (spins opposed in all of the Ir–Pu pairs at 3.06 Å and none at 5.10 Å)", "energy_meV_per_magnetic_atom": -2.4}, {"order": "spins opposed in all of the Ir–Pu pairs at 3.06 Å and half at 5.10 Å", "energy_meV_per_magnetic_atom": -1.2}, {"order": "Ir opposed to Pu (spins opposed in all of the Ir–Pu pairs at 3.06 Å and all at 5.10 Å)", "energy_meV_per_magnetic_atom": 0}, {"order": "spins opposed in 2/3 of the Ir–Pu pairs at 3.06 Å and half at 5.10 Å", "energy_meV_per_magnetic_atom": 43}]}, "structure": {"cell": {"a": 5.299, "c": 10.197}, "sites": [["Ca", "2b", 0, 0, 0], ["Pu", "2c", "1/3", "2/3", 0.25], ["Ir", "2d", "2/3", "1/3", 0.25], ["O", "12i", 0.0203, 0.3636, 0.6411]], "relaxed_in": "r²SCAN", "starting_structure": "a calculated one from the Alexandria database"}, "ground_state": {"method": "r²SCAN", "program": "dft", "energy_above_hull_meV_per_atom": 85}, "notes_on_the_results": {"notes": ["By their coarse meshes of k-points, the list's energies can be several meV off.", "Spins are opposed in all of the Ir–Pu pairs at 3.06 Å. The spins form alternating (100) layers, 1.5 to 3.1 Å apart.", "This is the lowest state found from 14 collinear starts. The list's distances and energies, per Pu or Ir atom, are from rougher runs with fewer k-points, on the structure relaxed from parallel spins. With the full k-points, and relaxed only where that promised a gain, this state lies 2.4 meV per Pu or Ir atom below the state that parallel spins led to. Relaxing this order promised next to no gain, so its structure is the one to which the parallel start relaxed. Some spins of a parallel start turned over by themselves, so there is no relaxed parallel state to compare with. The list leaves out further states, from +48 up."]}}